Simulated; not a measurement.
{"formula": "Sc3TaCo4", "space_group": "Pmmm", "property": "orbital make-up of the electronic states", "method": {"name": "r²SCAN, with Löwdin's projections of the states", "program": "our DFT code", "known_error": "In our tests on 61 crystals, our DFT code and VASP agreed within 0.05 eV on a centre and 1 point on a share nine times in ten, but another choice of orbitals often changes a share by 10 to 60% of itself, and typically moves a centre by 0.1 eV, or by 0.3 for an early metal's d and 0.7 for a metal's p."}, "notes": ["Our DFT code projects the states on free atoms' orbitals, made orthogonal by Löwdin's method, and our own script averages over energy, so counts and shares are approximate.", "A shell's centre is the mean energy of the middle 80% of its filled states, over all its element's atoms, and its marks are the means around their 10% and 90% points. Its count includes its share of the bonds, so a formally empty shell has one too.", "Energies are from the Fermi level, and states are counted down to −12 eV, or −17 for Sc 3d and Ta 5d. A shell may have gaps between its marks, so its centre is a mean and needn't be a level. Weight in a distant band can pull a mark far out, and the centre too.", "Densities of states are of both spins, and are converged to about 5%, except beside narrow peaks and in dips. Those at the Fermi level are averaged over about 0.1 eV, so beside a steep edge they take in its tail.", "The rest of the states lies in shells that aren't named, such as most elements' outer s, or in no orbital, as between the atoms. Most metals' empty p shells aren't projected on, so their neighbours' counts and shares take in part of that weight.", "The d shell of Sc is wide enough to take in part of the neighbours' states, so its weight in the filled states and at the Fermi level can be too high.", "These states are calculated without spin–orbit coupling, which would split Ta 5d.", "The remaining notes are on the crystal's structure and ground state.", "r²SCAN puts the magnetic metals Cr, Fe and Co too low in energy beside many of their compounds, so one that has been made can seem unstable, most of all where that element is among its competing phases.", "r²SCAN can give a metal moments that are too large, or that the real one lacks, and can choose the wrong order."], "values": {"filled_shells": {"Sc 3d": {"electrons_per_atom": 2.0, "centre_eV": -1.94, "lower_mark_eV": -3.7, "upper_mark_eV": -0.7}, "Ta 5d": {"electrons_per_atom": 4.1, "centre_eV": -2.76, "lower_mark_eV": -4.3, "upper_mark_eV": -0.8}, "Co 3d": {"electrons_per_atom": 7.8, "centre_eV": -2.07, "lower_mark_eV": -3.4, "upper_mark_eV": -1.0}}, "states_at_the_fermi_level_per_eV_per_atom": 0.32, "mean_states_per_eV_per_atom_in_ranges_from_the_fermi_level": {"−1.5 to 0 eV": 1.12, "−0.3 to 0 eV": 0.35, "0 to 0.3 eV": 0.37, "0 to 1.5 eV": 0.69}, "shares_at_the_fermi_level_percent": {"Sc 3d": 29, "Co 3d": 21, "Ta 5d": 17, "the rest": 33}, "states_at_the_fermi_level_per_eV_per_atom_of_its_element": {"Sc 3d": 0.25, "Ta 5d": 0.43, "Co 3d": 0.13}}, "structure": {"cell": {"a": 3.104, "b": 4.417, "c": 8.872}, "sites": [["Sc", "1a", 0, 0, 0], ["Sc", "2r", 0, 0.5, 0.2482], ["Ta", "1c", 0, 0, 0.5], ["Co", "1f", 0.5, 0.5, 0], ["Co", "1h", 0.5, 0.5, 0.5], ["Co", "2s", 0.5, 0, 0.2685]], "relaxed_in": "r²SCAN", "starting_structure": "a guess, made by putting other elements into another crystal's structure, and relaxing or resizing it with learned potentials"}, "ground_state": {"method": "r²SCAN", "program": "our DFT code", "energy_above_hull_meV_per_atom": 5, "magnetic_order": "ferromagnetic"}, "notes_on_the_results": {"notes": ["Within 1.5 eV of the Fermi level the density of states, per eV and atom and averaged over about 0.1 eV, is highest (2.09) at −1.05 eV. Within 1.5 eV of the Fermi level it is lowest (0.32) at +0.05 eV."]}, "run_times": {"this_property": ["Our DFT code, r²SCAN single point with density of states (8 atoms, 352 k-points, 2,520-point k-mesh for the density of states, spin-polarised): 47 s on 16 vCPUs (AMD EPYC)."]}}